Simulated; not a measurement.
{"molecule": "GeCl3(OSiH3)", "what": "The cross section and rate for the ionisation of trichloro(siloxy)germane by electrons, with its polarisability, in the gas", "formula": "H3Cl3GeOSi", "ligands": {"OSiH3": "siloxo"}, "about": "Each species is calculated as one molecule in vacuum, in its lowest form found. Molecules are chosen to fill series, and some have never been made.", "series": ["The ions of MCl3(OSiH3), in the gas", "The ions of GeCl3X, in the gas"], "method": {"structure": "The lowest form found of the neutral, a singlet, from starts that the learned potential OrbMol-v2 proposed. It was relaxed in ωB97X-D3(BJ), in PySCF.", "cross_section": "The binary-encounter-Bethe (BEB) model of Kim and Rudd (Phys. Rev. A 50, 3954), a formula with no fitted constant, on the binding and kinetic energies of Hartree–Fock orbitals from PySCF 2.15.1. Those are in def2-TZVP. The level with the largest share (88%) of the orbital that ωB97X-D3(BJ)'s ion lacks is moved to ωB97M-V's vertical ionisation energy, as is any that lies above that, and the others keep Hartree–Fock's energies, which are often too deep. The rates depend strongly on those levels, so they're rougher than the peak. It's the total over all the ions that a collision gives, but leaves out excitation followed by autoionisation. Orbitals of like energies are listed together. Atoms beyond Ne have that basis uncontracted, and SBKJC core potentials, after Huo and Kim (Chem. Phys. Lett. 319, 576). Ionisation from those cores is left out.", "on_G₀W₀'s_levels": "The same sum, on ωB97X-D3(BJ)'s orbitals in that basis, with their binding energies from PySCF's G₀W₀ (density-fitted, by analytic continuation), and with no level moved. Each estimates a band of the photoelectron spectrum, without spin–orbit coupling, though beyond about 20 eV a real band often breaks up into satellites. Levels that DFT puts deeper than 40 eV only keep DFT's energies, and are marked so. A level's make-up is Löwdin's, in the free atoms' orbitals.", "dipole_and_polarisability": "ωB97M-V without its VV10 term, in PySCF, with all electrons in x2c-TZVPPall and diffuse functions. The polarisability is the electronic part alone, from the dipole in small static fields."}, "checks_against_measurements": ["On 13 measured peak cross sections of main-group molecules (etchants, CO2 and halides of Si, Ga, Ge and Sn), BEB on Hartree–Fock's levels is off by a mean of 1.54 Å² (20.6%), and it misses the limits that were set beforehand (20% in values, 50% in their differences, and 85% of those with the right sign). Its mean signed error is -9.8%, and its largest is 3.71 Å². Its differences between related molecules are 38% off, and 10 of the 11 that are clearly not zero have the right sign. On those 13, BEB on G₀W₀'s levels is off by 22.7%, and misses the limits too. On 7 more (alcohols, oxides of nitrogen and C2H2), which are too few to judge, the two are off by 12.5% and 20.6%, or 16.1% and 19.5% with a rough value for SiMe4.", "The rates, and the cross sections away from the peak, aren't checked.", "On 240 measured photoelectron bands up to 20 eV, of 50 small closed-shell molecules with no metal (matched in order), G₀W₀ is off by a mean of 0.24 eV (1.6%) and at most 1.0 eV, which passes the limit of 3% that was set beforehand. On 58 measured first bands of closed shells, many with heavy atoms, G₀W₀ is off by a mean of 0.15 eV (1.3%) and at most 0.5 eV, which passes the limit of 3% that was set beforehand. Radicals' aren't checked.", "On 16 measured polarisabilities (of hydrides, halides, three metallocenes and OsO4), ωB97M-V is off by a mean of 0.31 Å³ (3.6%), which passes the limit of 6% that was set beforehand, as do its trends. It had no case like this one, so this counts as unchecked."], "vertical_ionisation_energy_eV": {"ωB97M-V": 11.52, "PBE0-D3(BJ)": 11.09, "r²SCAN-D4": 10.71, "B2GP-PLYP-D3(BJ)": 11.7, "CCSD(T)": 11.73}, "Hartree–Fock_orbitals_[binding_eV,kinetic_eV,electrons]": [[12.9, 28.6, 2, "moved to the ionisation energy"], [13.1, 24.7, 8], [13.7, 23.3, 6], [15.0, 29.0, 4], [16.6, 34.0, 6], [19.2, 20.3, 2], [21.5, 28.2, 2], [30.1, 14.7, 4], [31.2, 14.0, 2], [36.8, 69.5, 2], [560.2, 794.4, 2]], "BEB_cross_section_Å²": {"12 eV": 0.0463, "15 eV": 1.24, "20 eV": 5.06, "30 eV": 10.6, "50 eV": 15.2, "70 eV": 16.2, "100 eV": 15.7, "200 eV": 12.3, "500 eV": 7.14, "1000 eV": 4.3}, "its_peak": {"eV": 74, "Å²": 16.2}, "BEB_rate_coefficient_for_Maxwellian_electrons_m³_per_s": {"kT = 2 eV": {"value": 1.7e-16, "with_the_methods'_highest_and_lowest_ionisation_energies": [1.6e-16, 2e-16]}, "kT = 3 eV": {"value": 2e-15, "with_the_methods'_highest_and_lowest_ionisation_energies": [2e-15, 2.2e-15]}, "kT = 5 eV": {"value": 1.7e-14, "with_the_methods'_highest_and_lowest_ionisation_energies": [1.7e-14, 1.8e-14]}, "kT = 10 eV": {"value": 1e-13, "with_the_methods'_highest_and_lowest_ionisation_energies": [1e-13, 1e-13]}}, "on_G₀W₀'s_levels": {"G₀W₀_levels_[binding_eV,kinetic_eV,electrons,make-up]": [[12.0, 35.8, 2, "37% O 2p, 36% H 1s"], [12.3, 24.7, 6, "92% Cl 3p"], [12.3, 31.2, 2, "36% H 1s, 26% O 2p"], [12.9, 23.6, 6, "89% Cl 3p"], [13.9, 31.3, 4, "38% Cl 3p, 30% O 2p"], [15.2, 28.4, 4, "43% Cl 3p, 26% O 2p"], [15.5, 33.0, 2, "35% O 2p, 25% Cl 3p"], [17.8, 19.4, 2, "25% Cl 3p, 22% H 1s"], [19.6, 26.3, 2, "36% O 2p"], [25.5, 14.9, 4, "86% Cl 3s"], [26.6, 15.0, 2, "74% Cl 3s"], [31.2, 68.4, 2, "72% O 2s"], [523.7, 793.8, 2, "100% O 1s", "DFT's"]], "BEB_cross_section_Å²": {"12 eV": 0.000834, "15 eV": 1.85, "20 eV": 6.26, "30 eV": 12.4, "50 eV": 17.2, "70 eV": 18.1, "100 eV": 17.4, "200 eV": 13.5, "500 eV": 7.78, "1000 eV": 4.67}, "its_peak": {"eV": 71, "Å²": 18.1}, "BEB_rate_coefficient_for_Maxwellian_electrons_m³_per_s": {"kT = 2 eV": 2.3e-16, "kT = 3 eV": 2.6e-15, "kT = 5 eV": 2.1e-14, "kT = 10 eV": 1.2e-13}, "agreement": "Its first level, at 11.99 eV, is 4% above ωB97M-V's vertical ionisation energy without its spin–orbit shift. Its peak is 12% above that on Hartree–Fock's levels, and its rate at kT = 3 eV is 31% above theirs."}, "in_ωB97M-V": {"dipole_moment_D": 0.85, "mean_polarisability_Å³": 14.5}, "atoms_in_ωB97X-D3(BJ)_Å": "Ge 0.000 0.000 0.000; Cl -0.866 1.583 -1.096; Cl 0.307 0.632 1.997; Cl 1.830 -0.558 -0.876; Si -2.360 -1.711 0.960; O -1.058 -1.372 -0.009; H -3.217 -2.658 0.217; H -1.899 -2.320 2.228; H -3.102 -0.461 1.253", "run_times": ["ωB97X-D3(BJ) relaxations of a neutral species, with its vibrations, and its single points in four functionals and with spin–orbit coupling, and its ions at that structure, its Hartree–Fock orbitals and its dipole in small fields, in PySCF (9 atoms): 855 s on 8 vCPUs (AMD EPYC).", "ωB97X-D3(BJ) single points of a neutral and its cation, with the neutral's Hartree–Fock orbitals and G0W0 levels, in PySCF (9 atoms): 140 s on 4 vCPUs (Intel Xeon)."]}